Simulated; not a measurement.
{"formula": "Tl2ScInBr6", "space_group": "R-3", "property": "refractive index and optical absorption", "method": {"name": "r²SCAN+rVV10 by independent particles, moved to HSE06's gap, without excitons, local fields, phonons or spin–orbit coupling", "program": "dft", "known_error": "In our tests on 54 crystals with direct gaps over 1.2 eV, it missed the refractive index measured below the gap by 3% on average, while Abbe numbers were about a quarter too high, and absorption near the edge was often only half the measured."}, "notes": ["If p, d or f levels of Tl form a band edge, spin–orbit coupling mixes them, which can brighten a weak or forbidden transition, though not one that parity forbids.", "The onsets share the error of HSE06's gap. In our tests on 150 semiconductors to which it gave 1 to 4 eV, HSE06 missed the measured gap by 0.3 eV on average, and was up to about 1 eV too narrow in ionic ones.", "In our tests on five halides of Tl or Pb, HSE06's gap with the coupling was 0.4 to 1.0 eV narrower than the measured one.", "Coordinates of k are in the reciprocal axes of the conventional cell.", "The remaining notes are on the crystal's structure and ground state.", "The gap of a halide in r²SCAN+rVV10 is typically 25 to 35% too narrow, by our tests.", "With spin–orbit coupling a gap in r²SCAN+rVV10 is usually too narrow, so it needn't be nearer the real one than the gap without."], "caution": "Some of these results are doubtful; see the notes after them.", "structure": {"cell": {"a": 8.266, "c": 17.075}, "sites": [["Tl", "6c", 0, 0, 0.2434], ["Sc", "3a", 0, 0, 0], ["In", "3b", 0, 0, 0.5], ["Br", "18f", 0.0393, 0.2791, 0.0889]], "relaxed_in": "r²SCAN+rVV10", "starting_structure": "a calculated one from the Alexandria database"}, "values": {"refractive_index_at_long_wavelengths": 2.13, "electronic_permittivity": 4.55, "refractive_index_at_589_nm": 2.26, "refractive_index_at_589_nm_by_polarisation": {"across c": 2.28, "along c": 2.21}, "birefringence_at_long_wavelengths": 0.059, "birefringence_at_589_nm": 0.067, "abbe_number": 11, "onset_of_direct_absorption_at_1_per_μm_eV": 3.16, "onset_above_band_gap_eV": 0.27, "onset_of_direct_absorption_at_10_per_μm_eV": 3.23, "direct_absorption_at_589_nm_per_μm": 0, "efficiency_of_an_ideal_solar_cell_0.5_μm_thick_by_direct_absorption_percent": 3.0}, "ground_state": {"method": "r²SCAN+rVV10", "program": "dft", "energy_above_hull_meV_per_atom": 41, "magnetic_order": "none"}, "notes_on_the_results": {"notes": ["Every transition is moved up by 0.59 eV, which makes the least direct gap 2.96 eV, as in HSE06. The band gap in HSE06 is 2.89 eV, and without phonons nothing is absorbed between the two.", "The transition across r²SCAN+rVV10's least direct gap, at the zone-boundary point k = (0, 0, 1.5), is weak: its Kane energy 2|p|²/m is 0.09 eV, as a mean over polarisations (0.00 across c and 0.26 along c). The first transition at that point whose mean Kane energy is 1 eV or more lies 0.32 eV higher.", "The polarisations' onsets lie close together: their spread, from where one reaches 1 per μm to where all do, is 0.03 eV.", "Up to 10 eV, the mean ε₂, smoothed by 0.1 eV, has peaks of 2.9 at 3.4 eV, 4.9 at 4.6 eV and 7.1 at 6.6 eV.", "Sunlight (AM1.5G) offers 2.5 mA/cm² above the band gap of 2.89 eV, of which a film 500 nm thick on a mirror, with no reflection at its front, absorbs 1.3 by direct transitions. With only the radiative loss of a perfect absorber with that gap, a film's efficiency would be 3.0%.", "Spin–orbit coupling, which is left out, narrows the least direct gap by 0.11 eV, and may move the onsets by as much.", "The remaining notes are on the crystal's structure and ground state.", "The crystal's relaxation began in space group R3 with 10 atoms in the primitive cell, and ended within 0.03 Å of the higher symmetry of space group R-3."]}, "run_times": {"this_property": ["HSE06 single point with band energies (10 atoms, 3×3×3 k-mesh, bands at 5 k-points): 29 s on 16 vCPUs (Intel Xeon).", "r²SCAN+rVV10 single point with independent-particle optics (10 atoms, 4×4×4 k-mesh, 110 bands, k·p interpolation between the k-points): 98 s on 4 vCPUs (Intel Xeon).", "r²SCAN+rVV10 single point with independent-particle optics (10 atoms, 4×4×4 k-mesh, 1 k-point for the optics, 26 empty bands): 60 s on 4 vCPUs (Intel Xeon).", "Together these used 18 vCPU-minutes."]}}